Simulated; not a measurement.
{"formula": "Hf2TiCo2Si3", "space_group": "Cmcm", "property": "magnetic ground state among collinear orders", "method": {"name": "r²SCAN", "program": "dft", "known_error": "On metals of V to Ni other than oxides and halides in our tests, it told rightly whether a magnet has a net moment or is an antiferromagnet in 82 of 96, made strong magnets' net moments 14% too large on average, and gave moments to 13 of 22 that have no magnetic order. Its competing phases and elements may have used any of our builds. Put on one zero, their energies agreed within 0.13 meV per atom in nine of ten, but about one magnetic run in fifty ended in another state."}, "notes": ["The moments are spins alone, and a site's is that within a sphere whose radius is about 0.4 of its atom's shortest bond.", "The values with spin–orbit coupling rest on a further run, with no atom moved and the spins started along c. All the others leave it out.", "r²SCAN puts the magnetic metals Cr, Fe and Co too low in energy beside many of their compounds, so one that has been made can seem unstable, most of all where that element is among its competing phases.", "Plain r²SCAN's moments in the antiferromagnetic metals that we tested were about right where the measured ones are large, but 1 to 2 μB too high where those are about 2 μB or less. Plain r²SCAN also gives moments, small or large, to many metals that have no magnetic order."], "caution": "Some of these results are doubtful; see the notes after them.", "values": {"magnetic_order": "antiferromagnetic", "kind_of_order_is_decided_in_this_method": false, "net_moment_μB_per_formula_unit": 0.0, "site_moments_μB": {"Ti": [0.24, -0.24], "Co": [0.71, -0.71]}, "with_spin_orbit": {"sizes_of_spin_moments_μB": {"Ti": 0.24, "Co": 0.69}}, "without_it_on_the_same_k_points": {"sizes_of_spin_moments_μB": {"Ti": 0.25, "Co": 0.7}}, "list_of_orders": [{"order": "the ground state's order (spins opposed in none of the Co–Co pairs at 2.84 Å, all of the Co–Ti pairs at 2.98 Å, none of the Co–Co pairs at 4.26 Å and all at 4.70 Å)", "energy_meV_per_magnetic_atom": -0.5}, {"order": "parallel spins (no moment on Ti)", "energy_meV_per_magnetic_atom": 0}, {"order": "spins opposed in half of the Co–Co pairs at 2.84 Å, none at 4.26 Å and all at 4.70 Å (no moment on Ti)", "energy_meV_per_magnetic_atom": 19.3}, {"order": "spins opposed in all of the Co–Co pairs at 2.84 Å, none at 4.26 Å and all at 4.70 Å (no moment on Ti and 0.4 μB on Co)", "energy_meV_per_magnetic_atom": 25}]}, "structure": {"cell": {"a": 3.834, "b": 9.699, "c": 12.536}, "sites": [["Hf", "8f", 0, 0.0771, 0.1179], ["Ti", "4c", 0, 0.3681, 0.25], ["Co", "8f", 0, 0.2185, 0.581], ["Si", "4c", 0, 0.6745, 0.25], ["Si", "8f", 0, 0.389, 0.0454]], "relaxed_in": "r²SCAN", "starting_structure": "a calculated one, made by putting other elements into a structure from the Materials Project or the Crystallography Open Database and relaxing it with the learned potential PET-OMat"}, "ground_state": {"method": "r²SCAN", "program": "dft", "energy_above_hull_meV_per_atom": 23}, "notes_on_the_results": {"notes": ["By their coarse meshes of k-points, the list's energies can be several meV off.", "The magnetic order is undecided, since the lowest states are too close to rank with confidence. One of them has a net moment of 1.3 μB per formula unit, and the values are for another. Spins are parallel out to 4.24 Å, and opposed in all of the Co–Co pairs at 4.70 Å and in all at 5.21 Å.", "This is the lowest state found from 15 collinear starts. The list's distances and energies, per Co, are from rougher runs with fewer k-points, on the structure relaxed from parallel spins. With the two compared states relaxed and with the full k-points, this state lies 0.7 meV per Co below parallel spins. The list leaves out further states, from +22 up."]}}